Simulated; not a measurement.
{"title": "Cr dissolved in MoP", "series": ["Cr in conducting borides, oxides and phosphides, between the sites", "Cr in conducting borides, oxides and phosphides, on a metal's site", "Guests in MoP, between the sites", "Guests in MoP, on the Mo site"], "method": "Plane-wave PAW DFT in our DFT code, in a neutral periodic cell of the ideal crystal, of fixed size, at 0 K, with no zero-point energy or spin–orbit coupling. The learned potential PET-OMat-S 1.0 proposed starting structures, and gives none of the values. r²SCAN relaxed them with quicker settings: a 2×2×2 k-mesh, a smearing of 0.2 eV, coarser grids, larger cores for a host's late metals, and plane waves that fade out around 390 eV. r²SCAN's energies are single points at those structures, on a 5×5×5 mesh (interpolated from a coarser one) with that cutoff at 510 eV and a search for lower electronic and magnetic states, and are extrapolated from a smearing of 0.1 eV to none. PBEsol, RPBE and optB86b-vdW gave single points on the coarse mesh, with spin only where r²SCAN has moments and with those structures stretched to each one's own lattice, and take r²SCAN's correction for the mesh.", "definitions": "A solution energy is that of putting one guest atom in the crystal, and is positive where that costs energy. The guest comes from body-centred cubic Cr, begun antiferromagnetic, whose atoms' moments, in μB, are 2.5 in r²SCAN, 0.0 in PBEsol, 1.4 in RPBE and 0.8 in optB86b-vdW. A removed host atom goes to a reservoir at either of two limits. Each is where the host meets that pure element (body-centred cubic Mo; black P) or, if that comes first, where the other element's vacancies cost nothing. Each method has its own limits, which are named as in r²SCAN. These are outer bounds, which ignore antisites, the host's other compounds and any that the guest would form. A relaxation volume is by how much the defect would swell the crystal at a fixed shape (which the bulk modulus also assumes), from the cell's pressure. The strain energy is roughly what that swelling would take off the solution energy, and hasn't been taken off. A route's highest saddle includes the making of any vacancy, and so is its activation energy in equilibrium, along its easiest direction. Routes and sites that aren't listed aren't compared, and may be lower.", "known_errors": "These solution energies haven't been checked against measurements. Interstitials' barriers in compounds haven't been checked against measurements. In compounds, activation energies were on average 51% off the measured ones, and 9 of 10 were too high. That misses our mark for the values. In tests, a final mesh 1.6 times as dense moved 9 solution energies by 0.03 eV on average (0.9% of their size, and 0.06 eV at most). Cells of twice the size moved 15 solution energies by 0.05 eV on average (1.4% of their size, and 0.19 eV at most). VASP in our DFT code's place moved 9 solution energies by 0.01 eV on average (0.3% of their size, and 0.03 eV at most).", "host": {"name": "MoP", "structure": "WC type", "space_group": "P-6m2 (187)", "r²SCAN lattice constants, Å": [3.236, 3.236, 3.181], "r²SCAN bulk modulus, GPa": 233, "supercell": "128 sites, at least 12.73 Å from their images", "formation energy, eV per atom": {"r²SCAN": -0.71, "PBEsol": -0.76, "RPBE": -0.63, "optB86b-vdW": -0.69}, "r²SCAN mean Bader charges, e": {"Mo": 0.81, "P": -0.81}, "r²SCAN chemical potentials, in eV from the pure elements'": {"Mo-rich": {"Mo": 0.0, "P": -1.41}, "P-rich": {"Mo": -1.41, "P": 0.0}}}, "sites": {"on the Mo site": {"solution energy, eV": {"against pure Mo": {"r²SCAN": 0.88, "PBEsol": 0.55, "RPBE": 0.56, "optB86b-vdW": 0.54}, "Mo-rich": {"r²SCAN": 0.88, "PBEsol": 0.55, "RPBE": 0.56, "optB86b-vdW": 0.54}, "P-rich": {"r²SCAN": -0.53, "PBEsol": -0.97, "RPBE": -0.7, "optB86b-vdW": -0.83}}, "agreement": "r²SCAN, PBEsol, RPBE and optB86b-vdW put its value against pure Mo from 0.54 to 0.88 eV, a spread of 39% of r²SCAN's value.", "in r²SCAN": {"guest's nearest atoms' distances, Å": {"P": [2.4, 2.4, 2.4, 2.4, 2.41, 2.41]}, "guest's Bader charge, e": 0.88, "guest's Bader volume, Å³": 10.1, "guest's moment, μB": 0.68, "relaxation volume, Å³": -3.7, "those distances in the perfect crystal, Å": {"P": [2.45, 2.45, 2.45, 2.45, 2.45, 2.45], "Mo": [3.18, 3.18]}, "guest's distance from the site, Å": 0.0, "largest move of a host atom, Å": 0.05, "strain energy of the fixed cell, eV": 0.01, "atoms around the guest (x y z from it, Å)": "P 1.58 -0.91 1.56; P 1.58 -0.91 -1.56; P -1.59 -0.91 1.56; P 0.00 1.83 1.56; P -1.59 -0.91 -1.56; P 0.00 1.83 -1.56; Mo 0.00 0.00 3.17; Mo 0.00 0.00 -3.17; Mo -1.62 -2.80 0.00; Mo -3.23 0.00 0.00; Mo -1.62 2.80 0.00; Mo 1.62 2.80 0.00; Mo 1.62 -2.80 0.00; Mo 3.24 0.00 0.00"}}, "added, as an interstitial": {"solution energy, eV": {"r²SCAN": 5.03, "PBEsol": 4.78, "RPBE": 4.61, "optB86b-vdW": 4.66}, "agreement": "r²SCAN, PBEsol, RPBE and optB86b-vdW put it from 4.61 to 5.03 eV, a spread of 8% of r²SCAN's value.", "in r²SCAN": {"form": "The guest lies off the sites, 1.91 Å from the nearest.", "guest's nearest atoms' distances, Å": {"P": [2.13, 2.13, 2.13], "Mo": [2.35, 2.35, 2.36]}, "guest's Bader charge, e": 0.37, "guest's Bader volume, Å³": 9.1, "guest's moment, μB": 0.0, "relaxation volume, Å³": 15.8, "atoms around the guest (x y z from it, Å)": "P -1.80 1.04 0.46; P 1.80 1.04 0.46; P 0.00 -2.08 0.46; Mo 0.01 2.03 -1.19; Mo -1.75 -1.02 -1.19; Mo 1.76 -1.02 -1.19; Mo 0.00 1.90 2.02; Mo -1.65 -0.96 2.02; Mo 1.65 -0.96 2.02; P -1.63 0.94 -2.72; P 1.64 0.94 -2.72; P 0.00 -1.89 -2.72", "strain energy of the fixed cell, eV": 0.1}}}, "compared": {"Mo-rich": {"lowest of these sites": {"r²SCAN": "Mo site", "PBEsol": "Mo site", "RPBE": "Mo site", "optB86b-vdW": "Mo site"}, "each route's highest saddle over the guest on its lowest site, eV": {"as an interstitial": {"r²SCAN": 5.16, "PBEsol": 5.32, "RPBE": 5.07, "optB86b-vdW": 5.14}, "by Mo vacancies": {"r²SCAN": 6.18, "PBEsol": 6.49, "RPBE": 5.84, "optB86b-vdW": 6.14}}, "lowest of these routes": {"r²SCAN": "as an interstitial", "PBEsol": "as an interstitial", "RPBE": "as an interstitial", "optB86b-vdW": "as an interstitial"}}, "P-rich": {"lowest of these sites": {"r²SCAN": "Mo site", "PBEsol": "Mo site", "RPBE": "Mo site", "optB86b-vdW": "Mo site"}, "each route's highest saddle over the guest on its lowest site, eV": {"as an interstitial": {"r²SCAN": 6.57, "PBEsol": 6.85, "RPBE": 6.32, "optB86b-vdW": 6.51}, "by Mo vacancies": {"r²SCAN": 4.77, "PBEsol": 4.97, "RPBE": 4.58, "optB86b-vdW": 4.77}}, "lowest of these routes": {"r²SCAN": "by Mo vacancies", "PBEsol": "by Mo vacancies", "RPBE": "by Mo vacancies", "optB86b-vdW": "by Mo vacancies"}}}, "run_times": ["r²SCAN relaxation of the perfect supercell, in our DFT code (128 atoms): 72 s on 16 vCPUs (AMD EPYC).", "r²SCAN single points at the full cutoff, on the fine mesh with a search for lower electronic states, and on the coarse mesh, in our DFT code (128 atoms): 752 s on 32 vCPUs (AMD EPYC).", "single points in PBEsol, RPBE, optB86b-vdW, in our DFT code (128 atoms): 241 s on 8 vCPUs (AMD EPYC).", "relaxations of a reference crystal or molecule in each functional, in our DFT code, 8 runs (1 to 8 atoms): 6 to 78 s each on 8 vCPUs (AMD EPYC).", "a search for single sites' forms with the learned potential PET-OMat-S 1.0, which only proposes structures (128 atoms): 37 s on 4 vCPUs (Intel Xeon).", "r²SCAN relaxations of one site, in our DFT code (128 atoms): 696 s on 8 vCPUs (AMD EPYC 9755).", "r²SCAN single points at the full cutoff, on the fine mesh with a search for lower electronic states, and on the coarse mesh, in our DFT code, 5 runs (128 to 129 atoms): 34 to 45 s each on one H100.", "single points in PBEsol, RPBE, optB86b-vdW, in our DFT code, 2 runs (128 to 129 atoms): 28 to 99 s each on one H100.", "a search for forms and paths with the learned potential PET-OMat-S 1.0, which only proposes structures (129 atoms): 386 s on 8 vCPUs (Intel Xeon).", "a stretch of the search for the lowest path, which is many r²SCAN relaxations and elastic bands, in our DFT code (129 atoms): 814 s on one H100."]}